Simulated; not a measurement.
{"formula": "Sr2MgZrS5", "space_group": "Cmc2_1", "property": "Pockels effect", "method": {"name": "r²SCAN perturbation theory for χ⁽²⁾, the Raman tensors, the Born charges and the vibrations at Γ, in a clamped cell at 0 K and at low optical frequency", "program": "The DFT code, with our own scripts for combining those by Veithen, Gonze and Ghosez's formula", "known_error": "In our tests on ten bulk crystals with gaps over 1.5 eV in r²SCAN, a main entry was typically 16% from the measured one and 0.6 to 1.3 times it, but three or four times off against films of AlN and GaN, and other entries were rougher."}, "notes": ["r is in Voigt's notation, with x, y and z along a, b and c. Symmetry gives the entries that aren't listed, and all change sign in the inverted crystal.", "Each largest value is over all polarisations of the light and directions of the field. The field's sense, which isn't given, is the one that makes r positive, and its parts' signs follow that.", "A field E changes the refractive index n by −n³rE/2.", "The remaining notes are on the crystal's structure and ground state.", "The gap in r²SCAN is typically 20 to 30% too narrow, by our tests."], "structure": {"cell": {"a": 3.95, "b": 16.83, "c": 12.851}, "sites": [["Sr", "4a", 0, 0.0946, 0], ["Sr", "4a", 0, 0.1305, 0.3636], ["Mg", "4a", 0, 0.4486, 0.219], ["Zr", "4a", 0, 0.2196, 0.6451], ["S", "4a", 0, 0.0668, 0.6127], ["S", "4a", 0, 0.2731, 0.0075], ["S", "4a", 0, 0.3004, 0.2752], ["S", "4a", 0, 0.3667, 0.6712], ["S", "4a", 0, 0.4986, 0.8897]], "relaxed_in": "r²SCAN", "starting_structure": "a calculated one from the Alexandria database"}, "values": {"largest_r_pm_per_V": 4.93, "largest_n3r_pm_per_V": 62.8, "largest_n3r_over_the_permittivity_along_the_field_pm_per_V": 2.15, "of_the_largest_r": {"light_polarised": "at θ = 43° from z and φ = 0° from x", "field": "at θ = 69° from z and φ = 0° from x", "electrons_part_pm_per_V": 0.15, "ions_part_pm_per_V": 4.77, "clamped_permittivity_along_the_field": 45.3, "vibrations_that_give_most": [{"frequency_cm-1": 57, "part_pm_per_V": 3.38, "kinetic_energy": "72% on Zr and 22% on Sr"}, {"frequency_cm-1": 150, "part_pm_per_V": 0.7, "kinetic_energy": "77% on S and 22% on Mg"}]}, "of_the_largest_n3r_over_the_permittivity": {"light_polarised": "at θ = 37° from z and φ = 0° from x", "field": "at θ = 18° from z and φ = 0° from x", "refractive_index": 2.305, "r_pm_per_V": 3.25, "electrons_part_pm_per_V": -0.02, "ions_part_pm_per_V": 3.27, "clamped_permittivity_along_the_field": 18.5, "vibrations_that_give_most": [{"frequency_cm-1": 49, "part_pm_per_V": 1.37, "kinetic_energy": "34% on Sr, 31% on S and 28% on Zr"}, {"frequency_cm-1": 57, "part_pm_per_V": 1.09, "kinetic_energy": "72% on Zr and 22% on Sr"}]}, "r_pm_per_V": {"r51": 4.6, "r33": 2.63, "r23": 1.48, "r13": 0.84, "r42": 0.2}, "electrons_parts_pm_per_V": {"r51": 0.18, "r33": -0.21, "r23": -0.43, "r13": 0.15, "r42": -0.5}, "ions_parts_pm_per_V": {"r51": 4.42, "r33": 2.85, "r23": 1.9, "r13": 0.69, "r42": 0.7}, "refractive_indices_for_light_polarised": {"along a": 2.457, "along b": 2.408, "along c": 2.229}}, "ground_state": {"method": "r²SCAN", "program": "dft", "energy_above_hull_meV_per_atom": 36, "magnetic_order": "none"}, "notes_on_the_results": {"notes": ["The electrons' response keeps r²SCAN's own gap, which is about 1.6 eV on its k-mesh, though a mesh can miss the band edges. The cell is clamped, as above its acoustic resonances, so the part that a piezoelectric strain adds is left out.", "The product n³r is largest for about the same light and field as r."]}, "run_times": {"this_property": ["r²SCAN DFPT Raman tensors and χ⁽²⁾ with their ground state (18 atoms, 24 k-points, 162-point k-mesh for the density and further k-points of its own for the field's response): 15 min on 16 vCPUs (Intel Xeon).", "r²SCAN DFPT Γ-point phonons, permittivity and Born charges with their ground state (18 atoms, 81 k-points, further k-points of its own for the field's response): 2.0 min on 16 vCPUs (AMD EPYC).", "Together these used 4.5 vCPU-hours."]}}